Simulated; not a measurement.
{"subject": "A step of wet etching: the Sn–O bond of Sn(OH)₂F–OSn(OH)₃, attacked in water by water, with 3 further water molecules", "context": "The cluster is a free molecule that stands for one site of SnO₂, with no lattice to hold it. A metal starts with at most four neighbours here, fewer than it has in many solids, and so may react far more easily than its film. Its levels include its uptake of water, which is taken to be fast, so they aren't like for like with a nonmetal's. It can take up only the case's own few waters, which it shares with any second metal, so it may still have too few. The etchant is met in rinses and every aqueous bath. Clusters and etchants are crossed systematically, so this needn't be a workable etch, and one step's rate isn't a film's etch rate.", "cluster_smiles": "[OH][Sn]([OH])([OH])[O:2][Sn:1]([OH])([OH])[F]", "etchant_smiles": "[OH2:3]", "numbered_atoms": "1 is the centre, 2 leaves it, and 3 or an atom like it attacks. Protons on N, O, S and halogens are free to move, so the names are of the starting forms.", "total_charge": 0, "method": {"search": "A learned potential (OrbMol-v2), with a correction for the solvent that we fitted to DFT, searched at random for the complexes, intermediates and saddles, with protons passing directly or by way of the other molecules. It kept only paths on which the named etchant breaks the named bond, though a water may bind the centre too, and which leave the cluster's other bonds whole. So an attack by another of the molecules, on another bond or on a capping group may be faster. It also left out structures with a further bridge to a metal, which can be much lower. Most of that search ran on a quicker network that we taught to copy the potential, which then refined the lowest. A second search tried more of the waters on each metal, and other ways of sharing them and their protons, at the minima and saddles of the likelier paths, and a third did so again at those that then seemed to decide the barrier. DFT converged those that seemed clearly lower, and ωB97M-V chose among them. B3LYP-D4 binds each of a metal's ligands about 10 kJ/mol more weakly than ωB97M-V. That, and its liking for H₃O⁺, were then allowed for in choosing those forms, the paths and the side wells. All structures are closed shells, so no path by way of radicals, or of the solid's own electrons and holes, was searched.", "structures_and_vibrations": "B3LYP-D4 in PySCF, in a C-PCM continuum of water with SMD's radii (but at least 2 Å for metals), then converged the lowest candidates, followed each saddle downhill to both its ends by relaxations in short steps, and gave the vibrations, by differences of its forces. Its basis is def2-SVP on H to F, and def2-TZVP on heavier atoms without the main groups' f functions, with diffuse functions on N, chalcogens and halogens. Every structure, vibration and energy here is from DFT or beyond. ", "energies": "Final energies are single points by PySCF, in the def2-TZVPD basis with density fitting, in SMD's continuum of water at 25 °C, with SMD18's radii for Br and I and at least 2 Å for each metal. Elements past Kr have def2's scalar-relativistic core potentials, and there is no other relativity, no spin–orbit coupling and no counterpoise correction. The second continuum is C-PCM, with 1.2 times the van der Waals radii (1.32 Å for H, and at least 2.4 Å for metals) and no surface tensions. The values in a vacuum are on the same structures. There most ions with two or more negative charges don't bind their last electrons, which only the basis holds in. CCSD(T) is a composite estimate of its basis limit in a vacuum, with ωB97M-V's solvation energy added: Hartree–Fock in quadruple zeta, MP2's correlation extrapolated from triple and quadruple zeta (both by PySCF), and Psi4's DLPNO-CCSD(T) less its local MP2 in triple zeta, with its normal cut-offs, but for a tight one on pairs and looser ones on triples. The bases are jun-cc-pV(n+d)Z for H, B to F and Al to Cl, cc-pwCVnZ for the d block, and aug-cc-pwCVnZ less its highest diffuse shell for the heavier p block, with core potentials from Cu on. The d block's outer cores and the heavier p block's d shells are correlated, and other cores are frozen. On 14 small reactions of ours, the local approximation was 0.014 eV (0.6% of their mean size) from canonical CCSD(T) on average, and at most 0.04 eV (3%), and bound every complex a little too weakly.", "charges_and_bond_orders": "Charges, Wiberg's bond orders (both in intrinsic atomic orbitals) and frontier levels are ωB97M-V's in SMD. Atoms are numbered by their lines in that point's own structure, and angles are in degrees.", "free_energies": "A free energy adds to each method's energy the zero-point and thermal terms of a rigid rotor and harmonic oscillator, with Grimme's free-rotor entropy for soft modes, at 1 mol/L. Each state is the lowest arrangement that was found for it, with no symmetry number or entropy of conformers, so values are for one bond. Changes of conformer and of hydrogen bonds, the moves of protons away from an intermediate's centre or within the reactants' and products' complexes, and a metal's uptake of water are all taken to be fast.", "barriers_and_rates": "The barrier is the largest rise in free energy along the path, from the separate reactants, their complex, or any intermediate that is reached before that rise's top. B3LYP-D4, with estimated thermal terms, judges which minima off the path are so reached. But where such a minimum seemed deep enough to raise the barrier, and its way in lay within about 30 kJ/mol of that top, ωB97M-V at 25 °C settles it for all methods. Every method's barrier is along the path that is lowest by ωB97M-V, which needn't be its own lowest. Rates are Eyring's, with no tunnelling or recrossing. The continuum is that of pure water at 25 °C at every temperature, which is a rough stand-in for a hot or concentrated bath, and its own entropy is counted in the energy. Bringing molecules together costs a gas's entropy here, so a barrier from the separate reactants probably grows too fast with temperature, by roughly 15 kJ/mol in 100 K, and these rates give no reliable activation energy."}, "known_errors": "These calculations missed their check against measurements, in every method. On 31 measured rates of molecules in water, ωB97M-V's barriers are 13 kJ/mol (17%) off on average, which is over a hundredfold in rate. It orders 49 of 53 clearly different pairs of molecules' rates rightly, but its differences are about as far off as the measured ones are large. Against 19 etch rates of Si, Ge and their compounds, each taken as one site's barrier, it's 27 kJ/mol (30%) off, and orders only 16 of 21 clear pairs rightly, so it doesn't predict selectivities. Its 22 activation energies are 30 kJ/mol (51%) too low on average. No molecule tested an oxidation, fluoride's attack on Si, or any bond of Si or Ge but Si–O, and nothing tested HfO₂, ZrO₂, a low-k film or any III–V compound but AlN. For metals, ωB97M-V's barriers are 15 kJ/mol (29%) too low on average for eight exchanges on dissolved Al and Ga. Against nine etch rates of metals' oxides they are 44 (54%) too low, and order only 8 of 14 clear pairs rightly. In our own tests, three new searches in place of the one, with an earlier and less thorough way of following them up, moved 102 barriers by 4 kJ/mol (6%) on average, 13 of them by over 10, and by at most 26. Converging and vibrating the structures again in a triple-zeta basis on every atom moved 21 smaller cases' barriers by 1.2 kJ/mol (1.4%) on average, and by at most 4. The forces leave out the grid's response. Adding it, on a finer grid, moved 34 structures' free energies by 0.3 kJ/mol on average (0.4% of a typical barrier), and by at most 3.", "separate_reactants": {"about": "The zero of every level is the cluster alone at 1 mol/L, and the etchant together with its waters at 13.8 mol/L, which is pure water's 55.3 shared among such clusters, each in the continuum. Its metal has taken up no more water there, so the other levels include any that it then binds.", "cluster": {"centre": "Sn6", "centre's_charge": 2.08, "centre's_neighbours": [{"atoms": "Sn6–O5", "group": "O(Sn), which leaves", "length_ang": 1.966, "bond_order": 0.71, "charge": -1.02, "hydrogen_bonds_accepted": 0}, {"atoms": "Sn6–O7", "group": "OH", "length_ang": 1.97, "bond_order": 0.73, "charge": -0.92, "hydrogen_bonds_accepted": 0, "angle_from_the_leaving_atom": 111}, {"atoms": "Sn6–O8", "group": "OH", "length_ang": 1.966, "bond_order": 0.74, "charge": -0.9, "hydrogen_bonds_accepted": 0, "angle_from_the_leaving_atom": 115}, {"atoms": "Sn6–F9", "group": "F", "length_ang": 1.958, "bond_order": 0.55, "charge": -0.64, "hydrogen_bonds_accepted": 0, "angle_from_the_leaving_atom": 106}], "highest_filled_eV": -11.564, "lowest_empty_eV": -0.75}, "etchant_with_its_waters": {"molecules": "4 H₂O", "highest_filled_eV": -11.552}}, "mechanism": "hydrolysis, in which the metal's uptake of water isn't counted as a step of its own", "lowest_path_found": [{"point": "the reactants' complex", "molecules": "Sn₂H₁₃O₁₀F", "free_energy_at_25_C_kJ_per_mol": {"ωB97M-V": -110.8, "PBE0-D3(BJ)": -89.3, "r²SCAN-D4": -120.8, "LC-ωPBE-D3(BJ)": -106.7, "ωB97M-V in C-PCM": -117.6}, "energy_without_thermal_terms_by_ωB97M-V_kJ_per_mol": -179.0, "centre": "Sn6", "centre's_charge": 2.0, "centre's_neighbours": [{"atoms": "Sn6–O5", "group": "OH(Sn), which leaves", "length_ang": 2.156, "bond_order": 0.38, "charge": -0.85, "hydrogen_bonds_accepted": 0}, {"atoms": "Sn6–O7", "group": "OH", "length_ang": 2.055, "bond_order": 0.52, "charge": -0.88, "hydrogen_bonds_accepted": 1, "angle_from_the_leaving_atom": 86}, {"atoms": "Sn6–O8", "group": "OH", "length_ang": 2.025, "bond_order": 0.6, "charge": -0.97, "hydrogen_bonds_accepted": 0, "angle_from_the_leaving_atom": 175}, {"atoms": "Sn6–F9", "group": "F", "length_ang": 2.018, "bond_order": 0.45, "charge": -0.69, "hydrogen_bonds_accepted": 0, "angle_from_the_leaving_atom": 87}, {"atoms": "Sn6–O10", "group": "OH", "length_ang": 2.026, "bond_order": 0.6, "charge": -0.96, "hydrogen_bonds_accepted": 0, "angle_from_the_leaving_atom": 89}, {"atoms": "Sn6–O12", "group": "OH₂", "length_ang": 2.228, "bond_order": 0.31, "charge": -0.74, "hydrogen_bonds_accepted": 0, "angle_from_the_leaving_atom": 84}]}, {"point": "saddle 1", "what": "Between the two ends of its descents, Sn6–O5 breaks.", "unstable_mode_per_cm": "62i", "that_mode_mostly_changes": ["O5–Sn6"], "free_energy_at_25_C_kJ_per_mol": {"ωB97M-V": -66.4, "PBE0-D3(BJ)": -50.0, "r²SCAN-D4": -75.8, "LC-ωPBE-D3(BJ)": -63.1, "ωB97M-V in C-PCM": -78.8}, "energy_without_thermal_terms_by_ωB97M-V_kJ_per_mol": -133.4, "centre": "Sn6", "centre's_charge": 2.02, "centre's_neighbours": [{"atoms": "Sn6–O5", "group": "OH(Sn), which leaves", "length_ang": 3.129, "bond_order": 0.05, "charge": -0.9, "hydrogen_bonds_accepted": 1}, {"atoms": "Sn6–O7", "group": "OH", "length_ang": 1.98, "bond_order": 0.69, "charge": -0.95, "hydrogen_bonds_accepted": 0, "angle_from_the_leaving_atom": 58}, {"atoms": "Sn6–O8", "group": "OH", "length_ang": 2.013, "bond_order": 0.6, "charge": -0.87, "hydrogen_bonds_accepted": 1, "angle_from_the_leaving_atom": 75}, {"atoms": "Sn6–F9", "group": "F", "length_ang": 2.02, "bond_order": 0.46, "charge": -0.68, "hydrogen_bonds_accepted": 0, "angle_from_the_leaving_atom": 94}, {"atoms": "Sn6–O10", "group": "OH", "length_ang": 1.989, "bond_order": 0.68, "charge": -0.93, "hydrogen_bonds_accepted": 0, "angle_from_the_leaving_atom": 168}, {"atoms": "Sn6–O12", "group": "OH₂", "length_ang": 2.182, "bond_order": 0.35, "charge": -0.74, "hydrogen_bonds_accepted": 0, "angle_from_the_leaving_atom": 85}]}, {"point": "the products' complex", "molecules": "SnH₉O₆⁺ + SnH₄O₄F⁻", "free_energy_at_25_C_kJ_per_mol": {"ωB97M-V": -78.2, "PBE0-D3(BJ)": -65.9, "r²SCAN-D4": -91.1, "LC-ωPBE-D3(BJ)": -78.1, "ωB97M-V in C-PCM": -81.4}, "energy_without_thermal_terms_by_ωB97M-V_kJ_per_mol": -145.8, "centre": "Sn6", "centre's_charge": 2.03, "centre's_neighbours": [{"atoms": "Sn6–O5", "group": "OH(Sn), which leaves", "length_ang": 5.937, "bond_order": 0, "charge": -0.96, "hydrogen_bonds_accepted": 0}, {"atoms": "Sn6–O7", "group": "OH", "length_ang": 1.994, "bond_order": 0.68, "charge": -0.93, "hydrogen_bonds_accepted": 0}, {"atoms": "Sn6–O8", "group": "OH", "length_ang": 2.02, "bond_order": 0.58, "charge": -0.87, "hydrogen_bonds_accepted": 1}, {"atoms": "Sn6–F9", "group": "F", "length_ang": 2.022, "bond_order": 0.46, "charge": -0.68, "hydrogen_bonds_accepted": 0}, {"atoms": "Sn6–O10", "group": "OH", "length_ang": 2.059, "bond_order": 0.51, "charge": -0.88, "hydrogen_bonds_accepted": 1}, {"atoms": "Sn6–O12", "group": "OH", "length_ang": 2.02, "bond_order": 0.58, "charge": -0.88, "hydrogen_bonds_accepted": 1}]}], "barrier": {"at_25_C_kJ_per_mol": {"ωB97M-V": 44.4, "PBE0-D3(BJ)": 39.2, "r²SCAN-D4": 44.9, "LC-ωPBE-D3(BJ)": 43.7, "ωB97M-V in C-PCM": 38.8}, "range_over_the_methods_kJ_per_mol": 6.1, "that_range_as_percent_of_ωB97M-V's_barrier": 14, "by_ωB97M-V_it_runs": "from the reactants' complex to saddle 1", "its_parts_by_ωB97M-V_kJ_per_mol": {"energy_in_a_vacuum": 9.5, "the_continuum": 36.1, "zero_point_energy": -2.2, "thermal_enthalpy": -1.8, "minus_T_times_entropy": 2.9}, "the_same_rise_by_the_structures'_B3LYP-D4_kJ_per_mol": 41.6}, "rates": [{"celsius": 25, "barrier_by_ωB97M-V_kJ_per_mol": 44.4, "log10_of_the_rate_per_second_in_pure_water": {"ωB97M-V": 5.0, "PBE0-D3(BJ)": 5.9, "r²SCAN-D4": 4.9, "LC-ωPBE-D3(BJ)": 5.1, "ωB97M-V in C-PCM": 6.0}}, {"celsius": 80, "barrier_by_ωB97M-V_kJ_per_mol": 45.1, "log10_of_the_rate_per_second_in_pure_water": {"ωB97M-V": 6.2, "PBE0-D3(BJ)": 7.0, "r²SCAN-D4": 6.1, "LC-ωPBE-D3(BJ)": 6.3, "ωB97M-V in C-PCM": 7.0}}, {"celsius": 160, "barrier_by_ωB97M-V_kJ_per_mol": 46.3, "log10_of_the_rate_per_second_in_pure_water": {"ωB97M-V": 7.4, "PBE0-D3(BJ)": 8.0, "r²SCAN-D4": 7.3, "LC-ωPBE-D3(BJ)": 7.5, "ωB97M-V in C-PCM": 8.1}}], "net_reaction": {"about": "That bond's reaction with the neutral reagent, between separate molecules in the continuum with no explicit water, each at 1 mol/L but for water, which is pure. Against eight measured equilibria, ωB97M-V's net reactions are 28 kJ/mol (109%) too favourable for the four in which HF replaces a borate's OH, and 6 (47%) off on average for the rest.", "smiles": "O + [OH][Sn]([OH])([OH])[O][Sn]([OH])([OH])[F] >> [OH][Sn]([OH])([OH])[F] + [OH][Sn]([OH])([OH])[OH]", "free_energy_at_25_C_kJ_per_mol": {"ωB97M-V": -7.9, "PBE0-D3(BJ)": -6.8, "r²SCAN-D4": -6.5, "LC-ωPBE-D3(BJ)": -7.5, "CCSD(T)": -3.4, "ωB97M-V in C-PCM": -5.7}, "energy_without_thermal_terms_by_ωB97M-V_kJ_per_mol": 19.7}, "starts_in_the_search": 11437, "series": ["M(OH)₂F–OM(OH)₃, in which what changes is the element M", "Sn(OH)₂F–OSn(OH)₃ with each etchant"], "structures_ang": {"the separate cluster": ["O -0.708 2.551 1.496", "Sn 0.516 1.326 0.551", "O 2.090 2.367 -0.033", "O 0.858 -0.186 1.799", "O -0.402 0.440 -0.965", "Sn -0.742 -1.487 -1.156", "O -0.110 -2.466 0.432", "O -2.524 -1.957 -1.842", "F 0.331 -2.078 -2.684", "H -0.805 3.397 1.025", "H 2.650 1.856 -0.644", "H 1.758 -0.177 2.167", "H 0.307 -1.806 1.039", "H -3.220 -1.780 -1.185"], "the reactants' complex": ["O -0.819 2.029 -2.272", "Sn 0.519 1.095 -1.097", "O 1.901 -0.139 -0.248", "O 1.293 2.799 -0.342", "O -0.803 0.707 0.495", "Sn -1.343 -1.035 1.644", "O -1.237 -2.052 -0.139", "O -1.702 -2.758 2.645", "F -3.272 -0.564 1.280", "O -1.224 0.069 3.339", "O 1.908 1.099 -2.890", "O 0.856 -1.377 1.747", "O -0.246 -0.725 -2.033", "H -0.713 2.991 -2.202", "H 2.256 -0.783 -0.882", "H 2.023 2.605 0.267", "H -0.836 -2.928 -0.028", "H -1.746 -2.597 3.600", "H -0.938 0.975 3.141", "H 1.347 -0.909 0.981", "H 1.698 1.787 -3.546", "H 2.853 1.204 -2.681", "H -0.672 -1.334 -1.299", "H 1.245 -1.045 2.573", "H -0.932 -0.560 -2.702", "H -1.414 1.446 0.648"], "saddle 1": ["O -1.229 -1.270 -2.860", "Sn 0.086 -0.224 -1.736", "O 1.688 0.362 -0.602", "O 0.615 1.034 -3.231", "O -1.221 0.914 -0.670", "Sn -0.697 1.071 2.411", "O -0.550 2.659 1.236", "O -1.058 -0.874 2.040", "F -2.646 1.363 2.854", "O -0.011 1.388 4.251", "O 1.604 -1.792 -2.466", "O 1.363 0.578 1.886", "O -0.131 -1.791 -0.187", "H -1.642 -1.975 -2.337", "H 2.113 1.154 -0.968", "H 0.059 0.893 -4.013", "H -0.789 2.293 0.350", "H -2.004 -1.075 2.135", "H -0.736 1.589 4.864", "H 1.517 0.485 0.859", "H 1.401 -2.149 -3.348", "H 2.518 -1.460 -2.513", "H 0.678 -2.293 0.009", "H 1.702 -0.234 2.300", "H -0.492 -1.445 0.701", "H -2.137 0.798 -0.965"], "the products' complex": ["O -2.474 0.073 -2.495", "Sn -1.259 1.124 -1.264", "O 0.155 1.854 0.225", "O -0.442 2.437 -2.566", "O -2.602 2.314 -0.332", "Sn 1.482 -1.490 1.693", "O 3.164 -2.437 2.194", "O 1.156 0.456 2.125", "F 0.737 -2.033 3.493", "O 2.126 -0.948 -0.186", "O 0.354 -0.207 -1.814", "O -0.099 -2.333 0.761", "O -1.743 -0.406 0.216", "H -2.423 0.434 -3.395", "H 0.919 2.304 -0.172", "H -0.918 3.282 -2.531", "H 3.795 -2.403 1.456", "H 0.722 0.583 2.985", "H 2.876 -0.333 -0.165", "H 0.516 1.269 0.986", "H 1.084 -0.487 -1.122", "H 0.040 -1.020 -2.245", "H -1.100 -1.178 0.394", "H -0.575 -2.945 1.347", "H -1.997 -0.046 1.083", "H -3.494 2.135 -0.671"]}, "run_times": ["search by a learned potential (OrbMol-v2) plus a model of solvation (26 atoms): 587 s on 32 vCPUs (AMD EPYC).", "convergence of saddles, with the descents to their ends, by B3LYP-D4 in C-PCM water, in PySCF (26 atoms): 868 s on 16 vCPUs (AMD EPYC).", "relaxation of the lowest candidates by B3LYP-D4 in C-PCM water, in PySCF, 2 runs (26 atoms): 472 to 541 s each on 16 vCPUs (AMD EPYC).", "search by a learned potential (OrbMol-v2) plus a model of solvation, 5 runs (12 to 26 atoms): 125 to 664 s each on 16 vCPUs (AMD EPYC).", "vibrations by B3LYP-D4 in C-PCM water, in PySCF, 3 runs (26 atoms): 667 to 926 s each on 32 vCPUs (AMD EPYC, Intel Xeon).", "def2-TZVPD single points in PySCF, in four functionals in SMD water, and in ωB97M-V also in C-PCM and a vacuum, 3 runs (26 atoms): 539 to 808 s each on 8 vCPUs (AMD EPYC, Intel Xeon).", "relaxation of the lowest candidates by B3LYP-D4 in C-PCM water, in PySCF (14 atoms): 300 s on 8 vCPUs (AMD EPYC).", "vibrations by B3LYP-D4 in C-PCM water, in PySCF (14 atoms): 251 s on 16 vCPUs (AMD EPYC).", "relaxation of the lowest candidates by B3LYP-D4 in C-PCM water, in PySCF, 4 runs (3 to 12 atoms): 17 to 133 s each on 4 vCPUs (AMD EPYC).", "vibrations by B3LYP-D4 in C-PCM water, in PySCF, 4 runs (3 to 12 atoms): 7 to 235 s each on 4 vCPUs (AMD EPYC, Intel Xeon).", "search by a learned potential (OrbMol-v2) plus a model of solvation, 3 runs (3 to 9 atoms): 10 to 213 s each on 4 vCPUs (AMD EPYC).", "def2-TZVPD single points in PySCF, in four functionals in SMD water, and in ωB97M-V also in C-PCM and a vacuum, 5 runs (3 to 14 atoms): 18 to 237 s each on 4 vCPUs (AMD EPYC)."]}